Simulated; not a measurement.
{"formula": "Sr2ZnReO6", "space_group": "P2_1/c", "property": "magnetic ground state among collinear orders", "method": {"name": "r²SCAN", "program": "dft", "known_error": "On insulators without a U in our tests, it told rightly whether a magnet has a net moment or is an antiferromagnet in 124 of 135, missed measured ordered moments by 0.4 μB on average, and gave an order to 9 of 22 that really have none. Its competing phases and elements may have used any of our builds. Put on one zero, their energies agreed within 0.13 meV per atom in nine of ten, but about one magnetic run in fifty ended in another state."}, "notes": ["The moments are spins alone, and a site's is that within a sphere whose radius is about 0.4 of its atom's shortest bond. That holds only a third to three quarters of a 4d or 5d ion's spin.", "A label such as O2 counts that element's sites, in the structure's order.", "The values with spin–orbit coupling rest on a further run, with no atom moved and the spins started along c. All the others leave it out.", "The magnetic orders were compared without spin–orbit coupling, which is strong on Re, and can change which is lowest."], "caution": "Some of these results are doubtful; see the notes after them.", "structure": {"cell": {"a": 5.585, "b": 5.575, "c": 9.768, "beta": 125.26}, "sites": [["Sr", "4e", 0.2501, 0.019, 0.7513], ["Zn", "2a", 0, 0, 0], ["Re", "2d", 0.5, 0, 0.5], ["O", "4e", 0.2163, 0.2078, 0.4784], ["O", "4e", 0.2597, 0.7285, 0.4735], ["O", "4e", 0.3065, 0.0063, 0.2593]], "relaxed_in": "r²SCAN", "starting_structure": "a calculated one from the Materials Project"}, "values": {"magnetic_order": "ferromagnetic", "kind_of_order_is_decided_in_this_method": true, "net_moment_μB_per_formula_unit": 1.0, "magnetisation_T": 0.094, "site_moments_μB": {"Re": 0.42, "O2": 0.05, "O3": 0.05}, "with_spin_orbit": {"sizes_of_spin_moments_μB": {"Re": 0.4}, "net_spin_moment_μB_per_formula_unit": 0.95}, "without_it_on_the_same_k_points": {"sizes_of_spin_moments_μB": {"Re": 0.42}, "net_spin_moment_μB_per_formula_unit": 1.0}, "list_of_orders": [{"order": "parallel spins", "energy_meV_per_magnetic_atom": 0}, {"order": "spins opposed in 1/4 of the Re–Re pairs at 5.59 Å and all at 5.62 Å", "energy_meV_per_magnetic_atom": 7.4}, {"order": "spins opposed in half of the Re–Re pairs at 5.59 Å and half at 5.62 Å", "energy_meV_per_magnetic_atom": 7.5}, {"order": "spins opposed in 1/4 of the Re–Re pairs at 5.59 Å and half at 5.62 Å", "energy_meV_per_magnetic_atom": 8.4}]}, "ground_state": {"method": "r²SCAN", "program": "dft", "energy_above_hull_meV_per_atom": 17}, "notes_on_the_results": {"notes": ["By their coarse meshes of k-points, the list's energies can be several meV off.", "This is the lowest state found from nine collinear starts. The list's distances and energies, per Re, are from rougher runs with fewer k-points, on the structure relaxed from parallel spins. With the full k-points, and relaxed only where that promised a gain, the best other state lies 7.4 meV per Re higher. The list leaves out further states, from +9.6 up.", "Without a U, the gap in r²SCAN of a compound with moments on an open d shell can be several times too narrow."]}}